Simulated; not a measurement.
{"formula": "TaFe2", "space_group": "P6_3/mmc", "property": "relaxed structure and ground state", "method": {"name": "optB88-vdW", "program": "VASP 6.6.1", "in_general": "The crystal is relaxed with density functional theory in VASP, a plane-wave PAW code, using optB88-vdW, a nonlocal van der Waals functional, with spin. DFT starts from a learned potential's guess (PET-MAD or PET-OMat) where that lies near the starting structure, and from the starting structure too where the guess goes far. A few collinear magnetic orders are tried wherever a moment survives, and the relaxation keeps the starting symmetry unless such an order lowers it. All this is at 0 K, for perfectly ordered crystals, without zero-point energy, spin–orbit coupling or a Hubbard U. VASP gives the energies, forces and stresses, and our own optimiser moves the atoms and the cell, with the stress corrected for the finite cutoff.", "caveats": ["This functional's exchange is a GGA's, which makes a magnetic insulator's gap far too narrow, or closes it. In our test rev-vdW-DF2 gave NiCl₂ 1.0 eV, where HSE06 gave 4.2."]}, "notes": ["This functional's exchange is a GGA's, which makes a magnetic insulator's gap far too narrow, or closes it. In our test rev-vdW-DF2 gave NiCl₂ 1.0 eV, where HSE06 gave 4.2."], "structure": {"cell": {"a": 4.744, "c": 7.833}, "sites": [["Ta", "4f", "1/3", "2/3", 0.0666], ["Fe", "2a", 0, 0, 0], ["Fe", "6h", 0.829, 0.658, 0.25]], "relaxed_in": "optB88-vdW", "starting_structure": "a calculated one from the Materials Project", "before_relaxation": {"space_group": "P6_3/mmc", "cell": {"a": 4.865, "c": 7.906}, "sites": [["Ta", "4f", "1/3", "2/3", 0.0577], ["Fe", "2a", 0, 0, 0], ["Fe", "6h", 0.8307, 0.6614, 0.25]]}}, "values": {"volume_Å3_per_atom": 12.72, "density_g_per_cm3": 12.73, "formation_energy_eV_per_atom": -0.219, "band_gap_eV": 0.0, "magnetic_order": "ferrimagnetic", "net_spin_moment_μB_per_formula_unit": 0.45, "largest_atomic_spin_moment_μB": 1.14}, "notes_on_the_results": {"notes": ["Relaxed TaFe₂: space group P6_3/mmc, 12 atoms in the primitive cell, 12.72 Å³ per atom, 12.73 g/cm³", "Neighbours: Ta has 12 Fe (6 at 2.77, 3 at 2.79 and 3 at 2.82 Å) and 4 Ta (1 at 2.87 and 3 at 2.93 Å). Fe1 has 6 Fe at 2.41 Å and 6 Ta at 2.79 Å [icosahedron]. Fe2 has 6 Fe (2 at 2.31, 2 at 2.41 and 2 at 2.43 Å) and 6 Ta (4 at 2.77 and 2 at 2.82 Å) [icosahedron].", "Formation energy: −0.219 eV per atom, from bcc Ta (space group Im-3m) and ferromagnetic bcc Fe (space group Im-3m).", "Magnetism: undecided, since the lowest states are too close to rank with confidence. One has opposed spins and no net moment, and the results here are for another, which is ferrimagnetic, with a net moment of 0.45 μB per formula unit (μ₀M = 0.138 T). Spins are parallel out to 2.31 Å, and opposed in all of the Fe1–Fe2 pairs at 2.41 Å and in none of the Fe2–Fe2 pairs at 2.43 Å. The moments within atomic spheres, whose radii are about 0.4 of each atom's shortest bond and so grow with it, are Ta −0.09, Fe1 −1.14, Fe2 0.77 μB.", "This is the lowest state found from 30 collinear starts (one more did not converge). On the structure relaxed from parallel spins, rougher runs with fewer k-points give the states these energies in meV per Fe, by the share of pairs that are opposed: this order (none of Fe2–Fe2 at 2.31 Å, all of Fe1–Fe2 at 2.41 Å and none of Fe2–Fe2 at 4.16 Å), 0; none of Fe2–Fe2 at 2.31 Å and all at 4.16 Å (1.1 μB on only 3/4 of the Fe), +3.3; none of Fe2–Fe2 at 2.31 Å, 1/3 of Fe1–Fe2 at 2.41 Å and 2/3 of Fe2–Fe2 at 4.16 Å, +7.1. Some spins of a parallel start turned over by themselves, so there is no relaxed parallel state to compare with. The list leaves out further states, from +14.4 up.", "Band gap (optB88-vdW): none, so it is a metal. The density of states at the Fermi level, averaged over about 0.1 eV, is 0.98 per eV per atom. Its spin polarisation is 10%, in favour of the majority spin."]}, "run_times": {"this_calculation": ["VASP, optB88-vdW single point, 34 runs (12 atoms): from 2.8 min (48 k-points, spin-polarised, light settings) to 18 min (196 k-points, spin-polarised, light settings) on 16 vCPUs, summing to 5.2 h.", "VASP, optB88-vdW single point, 3 runs (24 atoms, 96 k-points, spin-polarised, light settings): 19 min to 2.6 h each on 32 vCPUs, summing to 3.9 h.", "The learned potential PET-OMat, finite-difference Hessian to precondition DFT's relaxation, 8 runs: from 8 s (12 atoms) to 12 s (24 atoms) on 4 vCPUs (AMD EPYC), summing to 80 s.", "VASP, optB88-vdW relaxation, 7 runs (12 atoms, spin-polarised): from 14 min (196 k-points, 4 steps) to 34 min (144 k-points, 8 steps) on 16 vCPUs, summing to 2.7 h.", "VASP, optB88-vdW relaxation (24 atoms, 72 k-points, spin-polarised, 8 steps): 86 min on 32 vCPUs (Intel Xeon).", "VASP, optB88-vdW single point, with its SCF unconverged, 2 runs (24 atoms, 96 k-points, spin-polarised, light settings): 2.1 to 3.0 h each on 32 vCPUs (AMD EPYC).", "VASP, check of an input that wasn't run, unfinished: 2 s on 32 vCPUs (AMD EPYC).", "VASP, optB88-vdW single point with band energies (12 atoms, 405 k-points, bands at 88 k-points, spin-polarised): 15 min on 16 vCPUs (Intel Xeon).", "Together these used 463 vCPU-hours."]}}